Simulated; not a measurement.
{"formula": "C6H10O", "space_group": "P2_12_12_1", "property": "band gap", "method": {"name": "HSE06, without phonons or spin–orbit coupling, but for the values that name the coupling", "program": "dft", "known_error": "In our tests on crystals of molecules or rare-gas atoms, HSE06's gap was 2 to 4.6 eV narrower than our G₀W₀'s and 3.8 narrower than one measured band gap, though 0.3 above one edge of absorption."}, "notes": ["Coordinates of k are in the reciprocal axes of the conventional cell."], "values": {"band_gap_eV": 5.4, "gap_type": "indirect", "valence_top_at": "zone-boundary point k = (0, 0.5, 0)", "conduction_bottom_at": "Γ", "least_direct_gap_eV": 5.47, "least_direct_gap_at": "Γ", "band_gap_with_spin_orbit_eV": 5.4}, "structure": {"cell": {"a": 5.166, "b": 6.993, "c": 14.673}, "sites": [["C", "4a", -0.032, 0.1717, 0.4091], ["C", "4a", 0.0591, 0.3141, 0.1106], ["C", "4a", 0.1006, 0.4845, 0.0465], ["C", "4a", 0.2381, 0.9981, 0.7973], ["C", "4a", 0.2126, 0.8164, 0.349], ["C", "4a", 0.2212, 0.177, 0.3586], ["H", "4a", 0.0952, 0.1797, 0.0747], ["H", "4a", 0.0415, -0.0048, 0.7696], ["H", "4a", 0.0295, 0.9717, 0.5123], ["H", "4a", 0.1266, 0.8196, 0.9107], ["H", "4a", 0.1449, 0.1994, 0.9039], ["H", "4a", 0.2015, 0.3204, 0.1659], ["H", "4a", 0.1328, 0.0084, 0.2383], ["H", "4a", 0.2983, 0.4927, 0.0203], ["H", "4a", 0.239, 0.6941, 0.3034], ["H", "4a", 0.266, 0.6884, 0.8211], ["O", "4a", 0.1714, 0.8121, 0.0849]], "relaxed_in": "r²SCAN+rVV10", "starting_structure": "a measured one from the Crystallography Open Database"}, "ground_state": {"method": "r²SCAN+rVV10", "program": "dft", "energy_above_hull_meV_per_atom": 100, "band_gap_eV": 4.05, "magnetic_order": "none"}, "notes_on_the_results": {"notes": ["Spin–orbit coupling doesn't change the gap in r²SCAN on this structure, and so is taken not to change HSE06's.", "The remaining notes are on the crystal's structure and ground state.", "Its volume ends 8% smaller than in the measured structure from which it began. The calculation leaves out thermal and zero-point expansion."]}, "run_times": {"this_property": ["HSE06 single point with band energies (68 atoms, 18 k-points, bands at 6 k-points): 36 s on 16 vCPUs (AMD EPYC).", "r²SCAN single point, 2 runs (68 atoms): 6 s (24 k-points) and 18 s (72 k-points) on 16 vCPUs (AMD EPYC).", "r²SCAN single point with band energies, 3 runs (68 atoms, 24 k-points): from 8 s (bands at 8 k-points) to 24 s (bands at 44 k-points) on 16 vCPUs (AMD EPYC), summing to 54 s.", "r²SCAN+SOC single point with band energies (68 atoms, 24 k-points, with a search for the band edges over many further k-points): 2.4 min on 16 vCPUs (AMD EPYC).", "Together these used 69 vCPU-minutes.", "Of these, the runs added for a study of the band edges with spin–orbit coupling (methods run: r²SCAN, r²SCAN+SOC) used 59 vCPU-minutes.", "A calculation may also rest on runs that weren't added for it."]}}